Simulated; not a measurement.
{"formula": "Sr6YMn(BO3)6", "space_group": "P-1", "property": "lattice thermal conductivity", "of": {"temperature_K": 300}, "method": {"name": "the phonons' Boltzmann equation with three-phonon, four-phonon and isotope scattering but none by spins, and wave-like tunnelling between branches, on forces from r²SCAN+U", "program": "The DFT code, phono3py 4.13 and FourPhonon 1.3, with our own scripts for the force constants", "known_error": "In our test of r²SCAN near 300 K on 44 crystals that are bonded in three dimensions, it lay typically 13% above single crystals' measured values and 50% above polycrystals', and one in ten was off by a factor of 2. None of those was a metal or a magnet, or held hydrogen."}, "notes": ["The crystal is taken as perfectly ordered, and any mixing of its elements on one kind of site, as in a solid solution, would usually lower the conductivity, and greatly if their masses differ widely.", "The conductivity is a mean over directions, for the perfect lattice as it is at 0 K, whether or not that survives to this temperature.", "The force constants were fitted to the forces in 142 randomly displaced supercells, with Born charges found by perturbation theory with PBEsol+U, on the crystal as relaxed in that, with a U of 3.9 eV on Mn.", "The forces are those of the ferromagnetic state that was calculated, at 0 K. Heat that the spins carry is left out, and so is their scattering of phonons. That scattering would lower the lattice's part, above all where the spins are disordered. In our test at 300 K, MnF₂, MnO and MnTe, and NiO and Fe₂O₃ with a U, came out at 0.7 to 1.4 times their measured conductivities, but Cr₂O₃ at 3.4 times.", "The strongest bonds set the cubic forces' share, which says little of a loosely held atom.", "The carriers' medians are weighted by the heat that each mode carries, and that of the free path needn't be the product of the other two. These medians follow whichever modes still carry the heat, so more scattering can raise them.", "Branches are counted from the lowest at each wavevector.", "The phonons' mesh has 125 wavevectors, and a listed mode's share of the heat is that of all its equivalent wavevectors together. The modes nearest Γ also stand for the longer waves that the mesh misses, so their shares, and those of the lowest frequencies, depend on the mesh.", "Tunnelling between branches is in the conductivity, and is left out of the shares of the heat and of the medians.", "The grains' walls are taken to scatter every phonon. The values by axis within one grain have the bulk crystal's tunnelling.", "An element's sites are numbered in the order in which the structure lists them.", "The heat capacity and the diffusivity too are the vibrations' alone.", "Wavevectors q are in the reciprocal axes of the conventional cell.", "The remaining notes are on the crystal's structure and ground state.", "In our tests on oxides, the gap in r²SCAN with a U missed measured ones by 0.5 eV on average, and was about as often too wide as too narrow.", "r²SCAN+U can choose the wrong magnetic order, or give one to a crystal that really has none.", "With a U, an order of the d orbitals can distort a crystal far more than it really does."], "caution": "The crystal's structure or ground state is in some doubt; see the notes after the results.", "values": {"conductivity_W_per_m_K": 1.9, "conductivity_by_axis_W_per_m_K": {"a": 1.9, "b": 1.9, "c": 1.8}, "principal_conductivities_W_per_m_K": [1.8, 1.9, 2.1], "isotopically_pure_conductivity_W_per_m_K": 1.9, "conductivity_in_100_nm_grains_W_per_m_K": 1.6, "conductivity_by_axis_within_one_100_nm_grain_W_per_m_K": {"a": 1.6, "b": 1.6, "c": 1.5}, "frequency_below_which_heat_is_carried_in_100_nm_grains_cm-1": {"50%": 58, "90%": 178}, "percent_of_heat_by_the_lowest_three_branches_in_100_nm_grains": 75, "lattice_thermal_diffusivity_mm2_per_s": 0.84, "isochoric_heat_capacity_MJ_per_m3_K": 2.29, "heat_carriers": {"median_free_path_nm": 23, "median_speed_km_per_s": 2.9, "median_lifetime_ps": 5.2, "percent_of_heat_capacity_that_carries_half_the_heat": 0.56}, "frequency_below_which_heat_is_carried_cm-1": {"50%": 55, "90%": 150}, "percent_of_heat_by_frequency_cm-1": {"0 to 50": 41, "50 to 100": 41, "100 to 150": 7, "150 to 200": 3, "200 to 250": 2, "250 to 300": 2, "over 300": 3}, "percent_of_heat_by_branch": {"1": 34, "2": 29, "3": 18, "4": 1, "5": 1, "6": 1, "7 to 96": 18}, "modes_that_carry_the_most_heat": [{"branch": 3, "at": "q = (0, 0, 1/5)", "equivalent_wavevectors": 2, "frequency_cm-1": 55, "speed_km_per_s": 5.4, "lifetime_ps": 5.8, "percent_of_heat": 3.2}, {"branch": 2, "at": "q = (0, 0, 1/5)", "equivalent_wavevectors": 2, "frequency_cm-1": 33, "speed_km_per_s": 3.4, "lifetime_ps": 15, "percent_of_heat": 3.2}, {"branch": 1, "at": "q = (0, 1/5, −1/5)", "equivalent_wavevectors": 2, "frequency_cm-1": 34, "speed_km_per_s": 3.1, "lifetime_ps": 16, "percent_of_heat": 3.1}, {"branch": 1, "at": "q = (1/5, 0, 0)", "equivalent_wavevectors": 2, "frequency_cm-1": 32, "speed_km_per_s": 3.4, "lifetime_ps": 13, "percent_of_heat": 2.9}, {"branch": 1, "at": "q = (1/5, −1/5, 0)", "equivalent_wavevectors": 2, "frequency_cm-1": 34, "speed_km_per_s": 3.1, "lifetime_ps": 15, "percent_of_heat": 2.8}, {"branch": 2, "at": "q = (0, 1/5, 0)", "equivalent_wavevectors": 2, "frequency_cm-1": 34, "speed_km_per_s": 3.4, "lifetime_ps": 13, "percent_of_heat": 2.8}, {"branch": 1, "at": "q = (0, 1/5, 0)", "equivalent_wavevectors": 2, "frequency_cm-1": 31, "speed_km_per_s": 3.2, "lifetime_ps": 14, "percent_of_heat": 2.8}, {"branch": 2, "at": "q = (1/5, 0, 0)", "equivalent_wavevectors": 2, "frequency_cm-1": 33, "speed_km_per_s": 3.3, "lifetime_ps": 13, "percent_of_heat": 2.7}], "heat_capacity_weighted_anharmonic_linewidth_percent_of_frequency": 2.7, "cubic_forces_at_classical_thermal_displacements_percent_of_harmonic": 14, "four_phonon_percent_of_heat_carrying_phonons_scattering": 8, "tunnelling_percent_of_conductivity": 20}, "structure": {"cell": {"a": 7.629, "b": 7.636, "c": 7.786, "alpha": 104.65, "beta": 105.67, "gamma": 105.36}, "sites": [["Sr", "2i", 0.1648, 0.2639, 0.6536], ["Sr", "2i", 0.2703, 0.6494, 0.1625], ["Sr", "2i", 0.3487, 0.8311, 0.7356], ["Y", "1a", 0, 0, 0], ["Mn", "1h", 0.5, 0.5, 0.5], ["B", "2i", 0.0518, 0.3743, 0.2978], ["B", "2i", 0.2968, 0.0498, 0.3782], ["B", "2i", 0.3793, 0.2985, 0.0398], ["O", "2i", 0.008, 0.819, 0.7219], ["O", "2i", 0.0679, 0.5523, 0.8009], ["O", "2i", 0.183, 0.2779, 0.985], ["O", "2i", 0.2015, 0.9302, 0.4528], ["O", "2i", 0.2345, 0.5003, 0.4315], ["O", "2i", 0.2786, 0.9899, 0.1892], ["O", "2i", 0.4284, 0.2346, 0.4993], ["O", "2i", 0.442, 0.1862, 0.9215], ["O", "2i", 0.4926, 0.5627, 0.7892]], "relaxed_in": "r²SCAN+U (U = 1.7 eV on Mn)", "starting_structure": "a calculated one from the Materials Cloud three-dimensional crystals database, as copied in the data set Massive Atomic Diversity"}, "ground_state": {"method": "r²SCAN+U", "program": "dft", "energy_above_hull_meV_per_atom": 0, "magnetic_order": "ferromagnetic", "kind_of_order_is_decided_in_this_method": false}, "notes_on_the_results": {"notes": ["The direction of the lowest principal value lies 20° from c.", "The conductivity would be 8% higher without four-phonon scattering, and unchanged in the relaxation-time approximation.", "Our own correction for the longest sound waves, which phono3py's mesh samples poorly, gives 18% of the conductivity.", "Tunnelling isn't calculated again for the mean values without four-phonon scattering, with one isotope of each element and in grains, but is held at 0.39 W/(m K).", "By the fitted force constants, the lowest optical mode at Γ is 92 cm⁻¹, with 85% of its kinetic energy on Sr (52% on Sr2 and 23% on Sr3) and 13% on O; and the lowest mode of the waves that double the cell, at q = (0, 1/2, 0), is 65 cm⁻¹, with 71% of its kinetic energy on Sr (36% on Sr2 and 21% on Sr1) and 19% on O.", "A separate calculation of its harmonic spectrum, by frozen waves, found no imaginary mode at its own wavevectors.", "The remaining notes are on the crystal's structure and ground state.", "The crystal's relaxation began in space group R-3 with 32 atoms in the primitive cell, and didn't keep that symmetry.", "The magnetic order is undecided, since the lowest states are too close to rank with confidence. The spins lie 7.6 Å or more apart and hardly couple, so they would be paramagnetic at all but the lowest temperatures.", "The gap depends on the order: in r²SCAN+U and on the same k-points, another state, with opposed spins and no net moment, has a gap that is 0.07 eV wider."]}, "run_times": {"this_property": ["Drawing of randomly displaced supercells: 7 s on 4 vCPUs (Intel Xeon).", "r²SCAN+U single point, 146 runs (spin-polarised): from 31 s (128 atoms, 4 k-points) to 3.8 min (160 atoms, 12 k-points) on 16 vCPUs (AMD EPYC), summing to 3.5 h.", "PBEsol+U single point, 2 runs (32 atoms, 3×3×3 k-mesh, spin-polarised): 10 to 11 s each on 16 vCPUs (AMD EPYC).", "PBEsol+U search for the lowest filling of the orbitals (32 atoms, 8 k-points, spin-polarised, light settings): 14 s on 4 vCPUs (AMD EPYC).", "PBEsol+U relaxation, 2 runs (32 atoms, spin-polarised): 29 s (3×3×3 k-mesh, 9 steps) and 40 s (120 k-points, 2 steps) on 16 vCPUs (AMD EPYC).", "PBEsol+U single point with band energies, 3 runs (32 atoms, 120 k-points, spin-polarised): from 34 s (bands at 30 k-points) to 74 s (bands at 125 k-points) on 16 vCPUs (AMD EPYC), summing to 2.6 min.", "PBEsol+U DFPT permittivity and Born charges with their ground state (32 atoms, 4×4×4 k-mesh, 4×4×4 k-mesh for the field's response in a reduced basis, spin-polarised): 8.9 min on 16 vCPUs (AMD EPYC).", "phono3py and FourPhonon, phonon Boltzmann transport with three-phonon scattering and randomly sampled four-phonon processes, after a fit of force constants to given forces (32 atoms, 125 three-phonon q-points): 44 min on 32 vCPUs (AMD EPYC).", "Together these used 84 vCPU-hours."]}}